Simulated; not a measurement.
{"property": "core-level binding energies and their shifts (XPS)", "surface": "hydroxylated monoclinic HfO₂(-111), with 2.3 terminal OH and 2.3 bridging OH per nm²", "species": "What this step leaves on the surface.", "step": "First ligand exchange, on hydroxylated monoclinic HfO₂(-111), with 2.3 terminal OH and 2.3 bridging OH per nm²: Sn(NMe₂)₄ binds at O–H and loses NMe₂ as HNMe₂", "equation": "O–H* + Sn(NMe₂)₄ → O–Sn(NMe₂)₃* + HNMe₂", "notation": "A star marks what is bound to the surface. NMe₂ is dimethylamido.", "molecules": ["Sn(NMe₂)₄, tetrakis(dimethylamido)tin (TDMASn)", "HNMe₂, dimethylamine"], "structure_from": "r²SCAN+rVV10 in our DFT code relaxed it, after a search with a learned potential. In that functional the step's energy is -3.05 eV, where a negative one is downhill. That doesn't show that the step occurs, and the product may have lower forms.", "series": ["Core levels after a step on several surfaces: Sn(NMe₂)₄ binds at X–H and loses NMe₂ as HNMe₂, changing the surface", "Core levels after a step on hydroxylated monoclinic HfO₂(-111), with 2.3 terminal OH and 2.3 bridging OH per nm²: M(NMe₂)₄ binds at O–H and loses NMe₂ as HNMe₂, changing the central atom M", "Core levels after a step on hydroxylated monoclinic HfO₂(-111), with 2.3 terminal OH and 2.3 bridging OH per nm²: SnL₄ binds at O–H and loses L as HL, changing the ligand L", "Core levels after a step on hydroxylated monoclinic HfO₂(-111), with 2.3 terminal OH and 2.3 bridging OH per nm²: a precursor of Sn binds at O–H and loses NMe₂ as HNMe₂, changing the rest of the precursor", "Core levels after a step on hydroxylated monoclinic HfO₂(-111), with 2.3 terminal OH and 2.3 bridging OH per nm²: Sn(NMe₂)₄ loses one NMe₂ after another, the first as it arrives from the gas, changing the number of ligands already lost"], "slab": "The slab was cut from the bulk crystal, with 3 trilayers, of which the lowest is held. Water was split on it, at places that were sought with the learned potential PET-MAD and ranked in r²SCAN+rVV10. Its back has the same ending, which is held too. Here its cell has 78 O, 36 Hf, 29 H, Sn, 6 C and 3 N in all, on 1.31 nm², which makes 0.76 of the added species per nm². A terminal OH can lean over to bridge two Hf at almost no change of energy, so an adsorbate can move it. On the like face of ZrO₂ every OH is bridging.", "definition": "A binding energy is the energy that takes one electron out of that atom's core shell, with the other electrons relaxed and the nuclei held, as in the main line of an X-ray photoelectron spectrum (XPS). It counts from the clean face's vacuum level, with the substrate's own lines held where they are on the clean face, as spectra are aligned in practice. A measured spectrum counts from the sample's Fermi level, and so lies several eV lower, so it's the distances between the lines here, the substrate's included, that compare with one. A shift is this line less the other, so that a positive one is a higher binding energy. Its initial-state part is the change in the depth of the shell's Kohn–Sham level without a hole, and its final-state part is the rest, which is negative where the hole is better screened. Satellites, multiplets and vibrations are left out.", "method": "Plane-wave PAW DFT in VASP 6.6.1, in r²SCAN, HSE06 and PBEsol, all on that one structure, with a cutoff of 450 eV, real-space projectors, Gaussian smearing of 0.05 eV, the Γ point, and the Coulomb kernel cut off across the vacuum. The PAW files are O, Hf_sv_GW, H, Sn_d, C and N_GW. Each energy is the difference of two self-consistent total energies, with and without the hole (ΔSCF). The hole is spherical and has no spin, and the rest of the core is frozen. The runs have no spin. The electron leaves the slab. Our own classical correction turns the thin slab, with a hole in every cell, into a thick solid with one hole. It treats the hole as a charge in a layered dielectric (after Komsa and Pasquarello, Phys. Rev. Lett. 110, 095505, 2013), whose permittivity is the slab's own answer to a field in r²SCAN. With a hole the bands' fillings are held, with few or no empty bands, so VASP's warnings of too few bands and of their order are expected. The energy is minimised until a step gains under 3 meV, or for at most 16 steps (twice, if those still gain over 30), in PBEsol from the ground state's orbitals, and then in each other functional from the last one's. That aims at the state which grows out of the ground state, though where the hole pulls an empty level down, electrons can drift into it. Charges are Bader's, from critic2, and count the hole's own. They're only a rough guide to a shift, since a hole makes its atom's basin swell, and the border between two atoms of one element moves easily. So a species' gain of Bader electrons overstates what the hole draws from the slab, most of all where its atom is bonded to the surface. A bond here is a distance within about 0.4 Å of the sum of two covalent radii.", "scale": "The calculation gives only differences, so each functional is made to match one measured line of each element, which no shift depends on: Sn 3d5/2 at 484.9 eV from the Fermi level in white tin (as given by the X-Ray Data Booklet), with HSE06 made to match r²SCAN on SnMe4 gas instead; N 1s at 405.52 eV in NH3 gas (as given by Jana and Herbert, 2023); C 1s at 290.84 eV in CH4 gas (as given by Wang and Chong, 2025); Hf 4f7/2 at 14.2 eV from the Fermi level in hafnium (as given by the X-Ray Data Booklet), with HSE06 made to match r²SCAN on HfCl4 gas instead; O 1s at 539.9 eV in H2O gas (as given by Ozaki et al., 2016). ", "known_errors": "Our lab check was on OH, water and small molecules on oxides, half of them on TiO₂. r²SCAN missed 14 measured shifts between two lines of one element in one sample by 0.30 eV on average, or 11% of their mean size (HSE06 by 0.31 eV and PBEsol by 0.29 eV), and by 1.1 at most, and had the right sign in 14 of the 14 of 0.2 eV or more. It missed 4 distances between lines of unlike elements by 0.34 eV on average, or 0.16% (HSE06 by 0.26 eV and PBEsol by 0.53 eV), and by 0.5 at most. That met our own marks. It had no case like this one, with such a species on this sort of substrate, so these values' errors may be larger. A transition metal's own line in a compound is less sure: r²SCAN missed 6 measured shifts of Ti, Cr, Fe and Co between gases by 0.45 eV on average, or 18% (HSE06 by 0.30 eV). The scale of Sn and Hf is set in a metallic crystal, and carries over to other materials less well. On such scales r²SCAN's binding energies of gases were off from measurements by -0.1 to +0.1 eV for Sn, -1.2 to -0.3 eV for Ti, -1.1 to -0.3 eV for Cr, +0.3 to +0.4 eV for Fe and +0.2 to +0.9 eV for Co (at most 0.3%), and no other element was tested. A distance between such a line and another element's has that error too, and shifts between like compounds should be surer. On the molecules by which we chose the PAW files, r²SCAN's shifts differed on average from those of all-electron PySCF, whose whole core relaxes, by 0.03 eV for Sn (1%; 5 molecules; 0.17 eV in the final-state part alone), 0.04 eV for N (1%; 8 molecules; 0.02 eV in the final-state part alone), 0.05 eV for C (1%; 10 molecules; 0.03 eV in the final-state part alone), 0.04 eV for Hf (2%; 3 molecules; 0.25 eV in the final-state part alone) and 0.03 eV for O (2%; 8 molecules; 0.05 eV in the final-state part alone). In tests on a few insulators and semiconductors, a line moved by 0.03 eV on average and 0.16 at most with the holes twice as far apart, at the same coverage (21 holes, in PBEsol); by 0.03 eV on average and 0.10 at most with a thicker slab (9 holes, in PBEsol); by 0.01 eV on average and 0.08 at most with a finer k-mesh (15 holes, in PBEsol); by 0.03 eV on average and 0.13 at most with a cutoff of 600 eV and exact projectors (9 holes, in r²SCAN). Between our thin slabs of one compound, the distance of the substrate's own lines from each other varies by up to about 0.4 eV (0.7 in SrTiO₃). No shift of a surface species from a free molecule was checked against measurements, and such a one also has the error of the face's vacuum level. The lines are for this coverage, and include the field of the species in the other cells. In three PBEsol tests outside metals, a quarter of the coverage moved a line by 0.14 to 0.37 eV, or 14 to 27% of the species' change to the vacuum level. A line also depends on its structure: bonds 0.02 Å shorter moved one molecule's Hf 4f by 0.22 eV.", "substrate": {"about": "Its own lines are of a hole on one atom near the clean slab's middle, which is only 5 Å under its outermost atoms, moved by their initial-state shifts to the mean of that element's atoms there.", "binding_energy_eV": {"Hf 4f7/2": {"r²SCAN": 21.33, "HSE06": 21.31, "PBEsol": 20.97}, "O 1s": {"r²SCAN": 535.2, "HSE06": 535.2, "PBEsol": 535.35}}, "standard_deviation_of_those_atoms'_levels_in_r²SCAN_eV": {"Hf": 0.05, "O": 0.21}, "electronic_permittivity_in_the_slab's_middle_in_r²SCAN": 4.5, "change_of_the_vacuum_level_from_the_clean_face's_in_r²SCAN_eV": -0.58}, "lines": [{"line": "Sn 3d5/2", "atom": "Sn1", "which_is": "Sn in C6H18N3Sn, bonded to 3 N, and to 2 O of the surface", "atoms_like_it_with_itself": 1, "bond_lengths_ang": {"N": [2.05, 2.13, 2.14], "surface O": [1.96, 2.24]}, "height_over_the_clean_face's_outermost_heavy_atom_ang": 0.9, "binding_energy_eV": {"r²SCAN": 491.37, "HSE06": 491.5, "PBEsol": 491.16}, "shifts": [{"from": "free Sn(NMe2)4's Sn bonded to 4 N", "eV": {"r²SCAN": -0.1, "HSE06": -0.08, "PBEsol": -0.17}, "initial-state_part_in_r²SCAN_eV": 0.9, "final-state_part_in_r²SCAN_eV": -1.0}], "in_r²SCAN": {"bader_charge_without_and_with_the_hole_e": [2.2, 2.42], "species'_gain_of_bader_electrons_with_the_hole": 0.3, "correction_for_the_hole's_images_already_included_eV": 2.74}}, {"line": "N 1s", "atom": "N2", "which_is": "N in C6H18N3Sn, bonded to 2 C and Sn, and to Hf of the surface", "atoms_like_it_with_itself": 2, "bond_lengths_ang": {"C": [1.47, 1.49], "Sn": [2.13], "surface Hf": [2.45]}, "height_over_the_clean_face's_outermost_heavy_atom_ang": 0.7, "binding_energy_eV": {"r²SCAN": 403.43, "HSE06": 403.56, "PBEsol": 403.55}, "shifts": [{"from": "free Sn(NMe2)4's N bonded to 2 C and Sn", "eV": {"r²SCAN": 0.05, "HSE06": 0.12, "PBEsol": 0.0}, "initial-state_part_in_r²SCAN_eV": 1.32, "final-state_part_in_r²SCAN_eV": -1.27}], "in_r²SCAN": {"bader_charge_without_and_with_the_hole_e": [-1.26, -1.19], "species'_gain_of_bader_electrons_with_the_hole": 0.23, "range_of_the_like_atoms'_initial-state_shifts_from_this_one_eV": [0.0, 0.21], "correction_for_the_hole's_images_already_included_eV": 2.74}}, {"line": "C 1s", "atom": "C3", "which_is": "C in C6H18N3Sn, bonded to 3 H and N", "atoms_like_it_with_itself": 6, "bond_lengths_ang": {"H": [1.09, 1.09, 1.1], "N": [1.49]}, "height_over_the_clean_face's_outermost_heavy_atom_ang": 1.2, "binding_energy_eV": {"r²SCAN": 290.39, "HSE06": 290.43, "PBEsol": 290.32}, "shifts": [{"from": "free Sn(NMe2)4's C bonded to 3 H and N", "eV": {"r²SCAN": -0.58, "HSE06": -0.55, "PBEsol": -0.63}, "initial-state_part_in_r²SCAN_eV": 0.62, "final-state_part_in_r²SCAN_eV": -1.2}], "in_r²SCAN": {"bader_charge_without_and_with_the_hole_e": [0.33, -0.82], "species'_gain_of_bader_electrons_with_the_hole": 0.15, "range_of_the_like_atoms'_initial-state_shifts_from_this_one_eV": [-0.23, 0.16], "correction_for_the_hole's_images_already_included_eV": 2.74}}, {"line": "N 1s", "atom": "N4", "which_is": "N in C6H18N3Sn, bonded to 2 C and Sn", "atoms_like_it_with_itself": 1, "bond_lengths_ang": {"C": [1.45, 1.45], "Sn": [2.05]}, "height_over_the_clean_face's_outermost_heavy_atom_ang": 2.9, "binding_energy_eV": {"r²SCAN": 402.93, "HSE06": 403.01, "PBEsol": 403.08}, "shifts": [{"from": "free Sn(NMe2)4's N bonded to 2 C and Sn", "eV": {"r²SCAN": -0.44, "HSE06": -0.43, "PBEsol": -0.47}, "initial-state_part_in_r²SCAN_eV": 0.41, "final-state_part_in_r²SCAN_eV": -0.85}], "in_r²SCAN": {"bader_charge_without_and_with_the_hole_e": [-1.28, -1.19], "species'_gain_of_bader_electrons_with_the_hole": 0.19, "correction_for_the_hole's_images_already_included_eV": 2.97}}, {"line": "Hf 4f7/2", "atom": "Hf5", "which_is": "surface Hf bonded to 6 O, and to N of the species", "atoms_like_it_with_itself": 2, "bond_lengths_ang": {"O": [2.07, 2.1, 2.11, 2.12, 2.19, 2.28], "species N": [2.45]}, "height_over_the_clean_face's_outermost_heavy_atom_ang": -1.8, "doubt": "Its energy was slow to settle, probably as electrons drifted into a level that the hole pulls down. So every functional's value may include some or all of that transfer, and a measured line may be split, or lie higher. ", "binding_energy_eV": {"r²SCAN": 21.39, "HSE06": 21.41, "PBEsol": 21.02}, "shifts": [{"from": "the substrate's own line", "eV": {"r²SCAN": 0.06, "HSE06": 0.11, "PBEsol": 0.04}, "initial-state_part_in_r²SCAN_eV": 0.07, "final-state_part_in_r²SCAN_eV": -0.01}], "in_r²SCAN": {"bader_charge_without_and_with_the_hole_e": [2.65, 2.76], "correction_for_the_hole's_images_already_included_eV": 2.47}}, {"line": "O 1s", "atom": "O6", "which_is": "surface O bonded to 3 Hf, and to Sn of the species", "atoms_like_it_with_itself": 1, "bond_lengths_ang": {"Hf": [2.19, 2.2, 2.26], "species Sn": [2.24]}, "height_over_the_clean_face's_outermost_heavy_atom_ang": -1.3, "binding_energy_eV": {"r²SCAN": 534.98, "HSE06": 534.98, "PBEsol": 535.1}, "shifts": [{"from": "the substrate's own line", "eV": {"r²SCAN": -0.22, "HSE06": -0.21, "PBEsol": -0.24}, "initial-state_part_in_r²SCAN_eV": -0.2, "final-state_part_in_r²SCAN_eV": -0.02}], "in_r²SCAN": {"bader_charge_without_and_with_the_hole_e": [-1.36, -0.84], "correction_for_the_hole's_images_already_included_eV": 2.51}}, {"line": "O 1s", "atom": "O7", "which_is": "surface O bonded to Hf, and to Sn of the species", "atoms_like_it_with_itself": 1, "bond_lengths_ang": {"Hf": [2.03], "species Sn": [1.96]}, "hydrogen_bonds": ["accepted from O, 1.81 Å from the H"], "height_over_the_clean_face's_outermost_heavy_atom_ang": 0.0, "binding_energy_eV": {"r²SCAN": 534.82, "HSE06": 534.81, "PBEsol": 534.96}, "shifts": [{"from": "the substrate's own line", "eV": {"r²SCAN": -0.38, "HSE06": -0.39, "PBEsol": -0.38}, "initial-state_part_in_r²SCAN_eV": -0.41, "final-state_part_in_r²SCAN_eV": 0.03}], "in_r²SCAN": {"bader_charge_without_and_with_the_hole_e": [-1.27, -0.77], "correction_for_the_hole's_images_already_included_eV": 2.61}}], "agreement_of_the_functionals": {"shifts_whose_sign_they_agree_on": 4, "shifts_whose_sign_they_disagree_on": 0, "other_shifts_within_0.1_eV_of_zero_in_one_or_more": 3, "their_mean_span": "0.06 eV, or 23% of the shifts' mean size"}, "clean_face's_top_atoms'_binding_energies_in_r²SCAN_eV": ["O bonded to H and Hf, 0.0 Å deep: 535.96", "Hf bonded to 7 O, 1.9 Å deep: 21.28", "Hf bonded to 7 O, 2.2 Å deep: 21.59", "O bonded to H and 2 Hf, 0.6 Å deep: 536.22", "O bonded to 3 Hf, 1.3 Å deep: 534.75", "O bonded to 3 Hf, 1.2 Å deep: 535.15", "Hf bonded to 6 O, 1.9 Å deep: 21.52", "O bonded to 4 Hf, 2.8 Å deep: 535.51", "O bonded to 3 Hf, 2.0 Å deep: 534.75", "O bonded to 3 Hf, 1.7 Å deep: 535.11", "O bonded to 3 Hf, 3.2 Å deep: 535.19"], "structure": {"about": "In Å, with z along the outward normal. The atoms with lines are numbered, and the rest of the species and the slab's nearest atoms follow.", "cell_ang": [[11.87, 0.0, 0.0], [-4.945, 11.033, 0.0], [0.0, 0.0, 26.0]], "atoms": ["Sn1 0.00 0.00 0.00", "N2 1.19 -1.75 -0.24", "C3 -0.41 2.83 0.28", "N4 -0.61 -0.05 1.96", "Hf5 1.00 -1.93 -2.68", "O6 0.56 0.15 -2.17", "O7 -1.74 -0.02 -0.91", "N 0.75 2.00 -0.11", "C 1.84 2.33 0.84", "H -0.15 3.89 0.21", "H -0.72 2.59 1.30", "H -1.27 2.65 -0.38", "H 2.65 1.62 0.77", "H 1.46 2.34 1.87", "H 2.24 3.32 0.62", "C 0.31 -0.17 3.07", "C -1.88 -0.69 2.25", "H 0.51 -1.21 3.37", "H 1.27 0.30 2.84", "H -0.09 0.35 3.95", "H -1.78 -1.76 2.50", "H -2.56 -0.59 1.40", "H -2.35 -0.20 3.12", "C 2.51 -1.36 0.31", "C 0.68 -2.87 0.57", "H 2.91 -0.49 -0.22", "H 3.21 -2.19 0.19", "H 2.44 -1.13 1.38", "H -0.33 -3.13 0.27", "H 0.70 -2.63 1.64", "H 1.33 -3.74 0.41", "H -2.58 -1.60 -1.15", "Hf -1.56 0.52 -2.86", "O 1.04 -2.12 -4.74", "O 2.10 -3.72 -2.82", "O 3.02 -1.34 -2.63", "O -0.28 -3.51 -2.07", "O -1.06 7.14 -0.93", "Hf 1.47 2.14 -2.43", "O 3.25 1.31 -1.53", "H 3.78 2.06 -1.14", "O -1.07 -1.44 -3.50", "O 0.41 4.03 -2.11", "H -0.21 7.05 -0.48", "O -0.30 2.12 -3.65", "O -2.63 2.37 -2.64", "O -3.53 -0.02 -2.91", "O 4.50 3.62 -0.87", "O -3.09 -2.36 -1.52", "O 2.45 1.13 -3.99", "O -2.43 4.95 -1.53", "H -1.89 5.70 -1.16", "Hf -1.38 3.96 -3.14", "H 5.32 3.59 -0.38", "Hf 4.20 0.28 -3.13"]}, "run_times": ["the ground state of a slab in VASP, in PBEsol and then r²SCAN and then HSE06, with its answer to a field (153 atoms): 5,718 s on 16 vCPUs (AMD EPYC).", "a core hole of a slab in VASP, in PBEsol and then r²SCAN and then HSE06, 7 runs (153 atoms): 2,608 to 3,744 s each on 16 vCPUs (AMD EPYC, Intel Xeon)."]}